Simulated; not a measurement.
{"formula": "Y4AuTeSe2", "space_group": "P2/m", "property": "Bader charges", "method": {"name": "r²SCAN+rVV10, with Bader's analysis of the density", "program": "our DFT code", "known_error": "In our tests on over 100 crystals, our DFT code's and VASP's mean charges of an element differed by 0.01 e in the median, and by about 0.3 e at most, in perchlorates, where our DFT code's match a calculation with all the electrons."}, "notes": ["Sites are numbered by element in the order of the structure's list, and are given only where an element's atoms differ by 0.05 e or more.", "A Bader charge is not an oxidation state: in a salt it's usually smaller, and in an alloy it also counts how the atoms share the space.", "Our own script averages the atoms' charges, and gives any maximum of the density on a bond between two like atoms of a non-metal or metalloid to those atoms.", "Electrons between the atoms, as in an electride, count as an atom's unless the density has a maximum there.", "The values leave out spin–orbit coupling."], "values": {"mean_charges_e": {"Y": 1.73, "Au": -2.21, "Te": -1.53, "Se": -1.58}, "charges_of_unlike_sites_e": {"Se1": -1.64, "Se2": -1.53}, "mean_basin_volumes_Å3": {"Y": 16.2, "Au": 36.8, "Te": 38.3, "Se": 32.5}}, "structure": {"cell": {"a": 7.254, "b": 4.058, "c": 7.333, "beta": 108.29}, "sites": [["Y", "2m", 0.2329, 0, 0.7387], ["Y", "2n", 0.2358, 0.5, 0.2481], ["Au", "1a", 0, 0, 0], ["Te", "1e", 0.5, 0.5, 0], ["Se", "1f", 0, 0.5, 0.5], ["Se", "1g", 0.5, 0, 0.5]], "relaxed_in": "r²SCAN+rVV10", "starting_structure": "a calculated one from the Alexandria database"}, "ground_state": {"method": "r²SCAN+rVV10", "program": "our DFT code", "energy_above_hull_meV_per_atom": 50, "magnetic_order": "none"}, "run_times": {"this_property": ["Our DFT code, r²SCAN+rVV10 single point with Bader charges (8 atoms, 420 k-points): 14 s on 16 vCPUs (AMD EPYC)."]}}